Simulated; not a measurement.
{"material": "amorphous Mg₀.₆Al₀.₄O₁.₂ on 3C-SiC", "family": "amorphous insulators on silicon, germanium and other cubic channels", "design": {"channel": "3C-SiC", "host": "Mg", "guest": "Al", "share": 0.4, "nitrogen": 0}, "what": "one periodic stack of amorphous Mg₀.₆Al₀.₄O₁.₂ and 3C-SiC(001), with two interfaces", "formula": "Al18Mg27C60O74Si70", "method": "A stack is periodic, with two abrupt interfaces on 3C-SiC(001), and has no native oxide, interlayer, hydrogen or fixed charge. Both of the channel's faces end in Si. The insulator has just enough extra anions to take the electrons of the faces' cut bonds. The insulator was melted and quenched between the faces by the learned potential PET-MAD, with every mass set to 25 u, under restraints that keep the channel whole, its back bonds free of anions, the anions apart and the film unpolarised. Then r²SCAN relaxed it for up to about eight steps at one k-point, with the channel's inner planes held, and lined up the two sides by the potentials at their atoms. The insulator's edges are medians over 6 cells of the glass alone, which PET-MAD quenched and r²SCAN relaxed. They are from PBE0 with 1/ε∞ of exact exchange, in one snapshot of PET-MAD's zero-point and 300 K vibrations. The channel's edges are HSE06's at r²SCAN's lattice, with the valence edge raised as spin–orbit coupling raises r²SCAN's. The code is our DFT code, but for the channel's lattice and spin–orbit shift and the glass's ε∞, which are VASP's.", "check_against_measurements": {"summary": "This method failed its check, against internal photoemission from one group on 12 channels and photoemission from seven groups on silicon. Between channels, a change in the insulator's conduction edge over the channel's valence edge was 0.68 eV off (root mean square), where 0.5 was allowed and predicting no change gives 0.70. A change of insulator was 0.69 eV off for electrons, against 0.64, and 0.87 for holes, against 0.92. Without silica, both were about twice as far off as predicting no change. Against internal photoemission, the conduction edges of insulators other than silica lay 0.5 eV too low on silicon, on average, and 0.5 eV too high on germanium. Barriers for holes were 0.7 eV too high on average, and Al₂O₃'s and HfO₂'s on silicon 0.9 to 2.3 eV too high. Nine of the alloy channels weren't compared, SiGe among them. The channel's gap, which the barrier for electrons subtracts, is unchecked, as are the density, the permittivity and the bonds.", "properties": {}}, "caveats": ["The potential feels no long-range field, and it sets where the ions near the interface end up, and so the interface's dipole. Melting eight pairs again in r²SCAN moved their mean barriers by up to 0.7 eV, and the standard errors leave that out.", "A stack has a gap if r²SCAN gives it over 0.3 eV at its one k-point. The others are averaged in, and the mean is unsound if they are the majority.", "By our own rule, a cell is partly crystallised if its cations' strongest Bragg peak is over half a perfect crystal's. Glassy ones have 0.15 to 0.4 of it, and some lie between.", "The hybrid's gaps of these glasses can miss those of real films by about 2 eV either way. Silica's is 9.9 eV against a measured 8.9 (Afanas'ev and Stesmans, 2000)."], "this_stack": {"electron_barrier_ev": 3.039, "hole_barrier_ev": 1.139, "r2scan_gap_at_one_k_point_ev": 1.482}, "mean_of_all_stacks": {"electron_barrier_ev": 2.461, "hole_barrier_ev": 1.717, "percent_with_a_gap": 100.0}, "partly_crystallised": false, "strongest_bragg_peak_of_the_cations": 0.318, "mean_atom_of_the_channel_faces": {"bonds_to_insulator_anions": 2.05, "bonds_to_insulator_cations": 0.05, "bonds_along_the_face": 0.0, "share_with_under_four_bonds": 0.0}, "largest_force_left_ev_angstrom": 0.118, "quench_ps": 14.1, "structure_from_learned_potential": {"lattice_angstrom": [[8.708, 4.354, 0.0], [-4.354, 8.708, 0.0], [0.0, 0.0, 29.96]], "sites_fractional": [["Si", 0.0119, 0.0002, 0.4274], ["Si", 0.2857, 0.0972, 0.4301], ["Si", 0.1966, 0.3989, 0.4283], ["Si", 0.4928, 0.5024, 0.4486], ["Si", 0.3689, 0.7982, 0.4413], ["Si", 0.7277, 0.9191, 0.4398], ["Si", 0.5717, 0.2031, 0.4367], ["Si", 0.9248, 0.2895, 0.4397], ["Si", 0.8052, 0.6006, 0.4334], ["Si", 0.0915, 0.6958, 0.4277], ["C", 0.2464, 0.2476, 0.3954], ["C", 0.3461, 0.9452, 0.3999], ["C", 0.4479, 0.6528, 0.4069], ["C", 0.5426, 0.3571, 0.4026], ["C", 0.6512, 0.0566, 0.4027], ["C", 0.7512, 0.7574, 0.4021], ["C", 0.8515, 0.4424, 0.4023], ["C", 0.9543, 0.1514, 0.3966], ["C", 0.0511, 0.8479, 0.3946], ["C", 0.1462, 0.5485, 0.3951], ["Si", 0.099, 0.2001, 0.3601], ["Si", 0.2023, 0.8985, 0.3607], ["Si", 0.3035, 0.601, 0.3637], ["Si", 0.4008, 0.3024, 0.3627], ["Si", 0.5009, 0.9983, 0.3643], ["Si", 0.597, 0.702, 0.3663], ["Si", 0.697, 0.3987, 0.3653], ["Si", 0.7989, 0.1035, 0.3631], ["Si", 0.8967, 0.8008, 0.3615], ["Si", 0.9954, 0.4962, 0.3618], ["C", 0.15, 0.05, 0.327], ["C", 0.45, 0.15, 0.327], ["C", 0.35, 0.45, 0.327], ["C", 0.65, 0.55, 0.327], ["C", 0.55, 0.85, 0.327], ["C", 0.85, 0.95, 0.327], ["C", 0.75, 0.25, 0.327], ["C", 0.05, 0.35, 0.327], ["C", 0.95, 0.65, 0.327], ["C", 0.25, 0.75, 0.327], ["Si", 0.0, 0.0, 0.2907], ["Si", 0.3, 0.1, 0.2907], ["Si", 0.2, 0.4, 0.2907], ["Si", 0.5, 0.5, 0.2907], ["Si", 0.4, 0.8, 0.2907], ["Si", 0.7, 0.9, 0.2907], ["Si", 0.6, 0.2, 0.2907], ["Si", 0.9, 0.3, 0.2907], ["Si", 0.8, 0.6, 0.2907], ["Si", 0.1, 0.7, 0.2907], ["C", 0.25, 0.25, 0.2543], ["C", 0.35, 0.95, 0.2543], ["C", 0.45, 0.65, 0.2543], ["C", 0.55, 0.35, 0.2543], ["C", 0.65, 0.05, 0.2543], ["C", 0.75, 0.75, 0.2543], ["C", 0.85, 0.45, 0.2543], ["C", 0.95, 0.15, 0.2543], ["C", 0.05, 0.85, 0.2543], ["C", 0.15, 0.55, 0.2543], ["Si", 0.1, 0.2, 0.218], ["Si", 0.2, 0.9, 0.218], ["Si", 0.3, 0.6, 0.218], ["Si", 0.4, 0.3, 0.218], ["Si", 0.5, 1.0, 0.218], ["Si", 0.6, 0.7, 0.218], ["Si", 0.7, 0.4, 0.218], ["Si", 0.8, 0.1, 0.218], ["Si", 0.9, 0.8, 0.218], ["Si", 1.0, 0.5, 0.218], ["C", 0.15, 0.05, 0.1817], ["C", 0.45, 0.15, 0.1817], ["C", 0.35, 0.45, 0.1817], ["C", 0.65, 0.55, 0.1817], ["C", 0.55, 0.85, 0.1817], ["C", 0.85, 0.95, 0.1817], ["C", 0.75, 0.25, 0.1817], ["C", 0.05, 0.35, 0.1817], ["C", 0.95, 0.65, 0.1817], ["C", 0.25, 0.75, 0.1817], ["Si", 0.0, 0.0, 0.1453], ["Si", 0.3, 0.1, 0.1453], ["Si", 0.2, 0.4, 0.1453], ["Si", 0.5, 0.5, 0.1453], ["Si", 0.4, 0.8, 0.1453], ["Si", 0.7, 0.9, 0.1453], ["Si", 0.6, 0.2, 0.1453], ["Si", 0.9, 0.3, 0.1453], ["Si", 0.8, 0.6, 0.1453], ["Si", 0.1, 0.7, 0.1453], ["C", 0.25, 0.25, 0.109], ["C", 0.35, 0.95, 0.109], ["C", 0.45, 0.65, 0.109], ["C", 0.55, 0.35, 0.109], ["C", 0.65, 0.05, 0.109], ["C", 0.75, 0.75, 0.109], ["C", 0.85, 0.45, 0.109], ["C", 0.95, 0.15, 0.109], ["C", 0.05, 0.85, 0.109], ["C", 0.15, 0.55, 0.109], ["Si", 0.0991, 0.2048, 0.0743], ["Si", 0.1976, 0.8992, 0.072], ["Si", 0.2991, 0.6001, 0.0689], ["Si", 0.4017, 0.3009, 0.0732], ["Si", 0.499, 0.9947, 0.073], ["Si", 0.5956, 0.6971, 0.0706], ["Si", 0.6992, 0.4019, 0.0733], ["Si", 0.7996, 0.1007, 0.0746], ["Si", 0.8994, 0.8016, 0.0732], ["Si", 0.002, 0.5045, 0.072], ["C", 0.1476, 0.0563, 0.0389], ["C", 0.4517, 0.1459, 0.0385], ["C", 0.3569, 0.446, 0.033], ["C", 0.6477, 0.5462, 0.0336], ["C", 0.5411, 0.8464, 0.0316], ["C", 0.8464, 0.9537, 0.0371], ["C", 0.7523, 0.25, 0.0386], ["C", 0.0529, 0.3531, 0.0365], ["C", 0.9486, 0.6562, 0.0351], ["C", 0.2398, 0.7517, 0.0297], ["Si", 0.9938, 0.0241, 0.0041], ["Si", 0.2983, 0.1035, 0.0044], ["Si", 0.2081, 0.3828, 0.9987], ["Si", 0.5113, 0.4719, 0.9938], ["Si", 0.3787, 0.8155, 0.9913], ["Si", 0.7008, 0.8947, 0.0011], ["Si", 0.6053, 0.1887, 0.0058], ["Si", 0.8992, 0.3078, 0.0032], ["Si", 0.8005, 0.6028, 0.0006], ["Si", 0.0742, 0.7265, 0.992], ["O", 0.1455, 0.2558, 0.6444], ["Al", 0.0038, 0.6802, 0.523], ["O", 0.6607, 0.5807, 0.613], ["Al", 0.6728, 0.0763, 0.9098], ["O", 0.9221, 0.076, 0.6542], ["O", 0.1536, 0.7979, 0.6168], ["O", 0.7937, 0.5773, 0.6987], ["O", 0.1471, 0.0697, 0.5693], ["O", 0.3686, 0.1482, 0.6251], ["O", 0.162, 0.9001, 0.8752], ["O", 0.4198, 0.8934, 0.5812], ["O", 0.3327, 0.1964, 0.8322], ["O", 0.5568, 0.4373, 0.69], ["O", 0.0422, 0.8958, 0.9734], ["Mg", 0.1584, 0.8869, 0.7536], ["O", 0.944, 0.1642, 0.9759], ["O", 0.9619, 0.7188, 0.8578], ["Mg", 0.1625, 0.5937, 0.6057], ["O", 0.8679, 0.4556, 0.883], ["Al", 0.2681, 0.149, 0.676], ["O", 0.4278, 0.7524, 0.854], ["O", 0.8508, 0.0968, 0.5674], ["O", 0.4071, 0.754, 0.6665], ["O", 0.4682, 0.457, 0.8629], ["O", 0.1533, 0.7265, 0.7919], ["Mg", 0.5713, 0.5476, 0.8126], ["Al", 0.0224, 0.2452, 0.7704], ["O", 0.3524, 0.5741, 0.5864], ["O", 0.8049, 0.3275, 0.6385], ["Mg", 0.7775, 0.3766, 0.7594], ["O", 0.887, 0.9471, 0.4582], ["O", 0.5633, 0.3168, 0.9743], ["Al", 0.1422, 0.7306, 0.848], ["Mg", 0.6554, 0.5808, 0.5305], ["O", 0.8047, 0.9616, 0.8975], ["O", 0.5116, 0.5404, 0.9448], ["Mg", 0.05, 0.5008, 0.9117], ["O", 0.067, 0.3588, 0.4587], ["O", 0.673, 0.561, 0.4636], ["Al", 0.7974, 0.1506, 0.621], ["O", 0.6307, 0.922, 0.8122], ["O", 0.4197, 0.8431, 0.4901], ["O", 0.1427, 0.5744, 0.5348], ["O", 0.6226, 0.2622, 0.484], ["Mg", 0.9597, 0.6669, 0.6749], ["O", 0.7493, 0.7511, 0.9744], ["Mg", 0.7837, 0.0115, 0.7851], ["Al", 0.9855, 0.3402, 0.6629], ["Al", 0.4794, 0.8298, 0.7988], ["O", 0.9488, 0.3116, 0.7196], ["O", 0.852, 0.6241, 0.547], ["Al", 0.3107, 0.4989, 0.536], ["O", 0.8809, 0.2053, 0.4833], ["O", 0.6498, 0.0495, 0.6372], ["O", 0.3682, 0.7452, 0.9422], ["O", 0.855, 0.2078, 0.796], ["O", 0.1452, 0.0505, 0.4589], ["O", 0.0396, 0.8525, 0.5324], ["Al", 0.3955, 0.6041, 0.8944], ["Mg", 0.6428, 0.8379, 0.8719], ["Mg", 0.3541, 0.9007, 0.8986], ["O", 0.1793, 0.4859, 0.9602], ["Mg", 0.2212, 0.3724, 0.8425], ["Mg", 0.3194, 0.1128, 0.7739], ["O", 0.5467, 0.0892, 0.5501], ["Mg", 0.48, 0.7038, 0.6085], ["Mg", 0.4592, 0.6291, 0.7123], ["O", 0.3605, 0.217, 0.7201], ["O", 0.2544, 0.2353, 0.9751], ["O", 0.8622, 0.8027, 0.6317], ["O", 0.1082, 0.3937, 0.7882], ["O", 0.344, 0.5003, 0.742], ["Mg", 0.7498, 0.7002, 0.751], ["Al", 0.2272, 0.2127, 0.5922], ["O", 0.9553, 0.6517, 0.4608], ["Mg", 0.4502, 0.2393, 0.5193], ["Al", 0.5365, 0.9013, 0.5313], ["Mg", 0.9694, 0.851, 0.9083], ["O", 0.6597, 0.9447, 0.4878], ["O", 0.8166, 0.8832, 0.7362], ["Al", 0.2384, 0.8153, 0.6693], ["O", 0.1288, 0.7233, 0.7058], ["O", 0.2156, 0.5762, 0.8742], ["Al", 0.4559, 0.3654, 0.7334], ["O", 0.2937, 0.3179, 0.5491], ["O", 0.633, 0.7701, 0.558], ["Mg", 0.7276, 0.1293, 0.519], ["O", 0.0279, 0.5057, 0.6426], ["O", 0.4806, 0.5115, 0.507], ["O", 0.676, 0.6401, 0.8689], ["O", 0.5507, 0.6923, 0.7662], ["Mg", 0.6581, 0.4514, 0.9034], ["O", 0.1125, 0.0868, 0.7794], ["O", 0.3391, 0.9737, 0.9729], ["Mg", 0.8817, 0.2683, 0.8611], ["Mg", 0.0054, 0.9484, 0.6112], ["Mg", 0.7902, 0.9421, 0.6769], ["Al", 0.704, 0.4751, 0.6594], ["Mg", 0.0011, 0.058, 0.5239], ["O", 0.0764, 0.2585, 0.8732], ["Mg", 0.1642, 0.5645, 0.7559], ["O", 0.7881, 0.5486, 0.7936], ["O", 0.3541, 0.9221, 0.7722], ["O", 0.6806, 0.2406, 0.8849], ["Mg", 0.5155, 0.2656, 0.8415], ["Mg", 0.2265, 0.8786, 0.5608], ["O", 0.2138, 0.9844, 0.6884], ["Al", 0.499, 0.0418, 0.6062], ["O", 0.0182, 0.676, 0.9443], ["O", 0.6602, 0.0519, 0.9744], ["O", 0.5258, 0.9895, 0.8979], ["O", 0.5739, 0.3467, 0.7793], ["Al", 0.8383, 0.5959, 0.8479], ["O", 0.2179, 0.7398, 0.4587], ["O", 0.3259, 0.4381, 0.4586], ["Al", 0.7724, 0.7105, 0.5924], ["O", 0.8459, 0.4506, 0.9752], ["O", 0.4183, 0.1446, 0.4597], ["Mg", 0.1584, 0.0935, 0.8488]]}, "structure_after_r2scan": {"lattice_angstrom": [[8.708, 4.354, 0.0], [-4.354, 8.708, 0.0], [0.0, 0.0, 29.96]], "sites_fractional": [["Si", 0.0123, 0.0005, 0.4282], ["Si", 0.2888, 0.0986, 0.4318], ["Si", 0.1978, 0.4031, 0.4295], ["Si", 0.4988, 0.4969, 0.4489], ["Si", 0.3716, 0.7964, 0.4427], ["Si", 0.7293, 0.9128, 0.4389], ["Si", 0.5769, 0.1974, 0.4369], ["Si", 0.9285, 0.287, 0.4415], ["Si", 0.8074, 0.6002, 0.4336], ["Si", 0.0927, 0.6969, 0.428], ["C", 0.248, 0.2496, 0.3969], ["C", 0.3477, 0.9458, 0.4009], ["C", 0.4504, 0.6515, 0.4074], ["C", 0.5445, 0.3537, 0.4034], ["C", 0.6525, 0.0525, 0.4023], ["C", 0.7542, 0.755, 0.4014], ["C", 0.8525, 0.4415, 0.4029], ["C", 0.9553, 0.1515, 0.3971], ["C", 0.0518, 0.8486, 0.3949], ["C", 0.1468, 0.5497, 0.3951], ["Si", 0.1003, 0.2011, 0.361], ["Si", 0.2033, 0.8988, 0.3615], ["Si", 0.3043, 0.6015, 0.3641], ["Si", 0.4013, 0.302, 0.3633], ["Si", 0.5012, 0.9977, 0.3646], ["Si", 0.598, 0.7011, 0.3666], ["Si", 0.6981, 0.3984, 0.3659], ["Si", 0.8002, 0.103, 0.3634], ["Si", 0.8984, 0.8011, 0.3616], ["Si", 0.9963, 0.496, 0.3623], ["C", 0.15, 0.05, 0.327], ["C", 0.45, 0.15, 0.327], ["C", 0.35, 0.45, 0.327], ["C", 0.65, 0.55, 0.327], ["C", 0.55, 0.85, 0.327], ["C", 0.85, 0.95, 0.327], ["C", 0.75, 0.25, 0.327], ["C", 0.05, 0.35, 0.327], ["C", 0.95, 0.65, 0.327], ["C", 0.25, 0.75, 0.327], ["Si", 0.0, 0.0, 0.2907], ["Si", 0.3, 0.1, 0.2907], ["Si", 0.2, 0.4, 0.2907], ["Si", 0.5, 0.5, 0.2907], ["Si", 0.4, 0.8, 0.2907], ["Si", 0.7, 0.9, 0.2907], ["Si", 0.6, 0.2, 0.2907], ["Si", 0.9, 0.3, 0.2907], ["Si", 0.8, 0.6, 0.2907], ["Si", 0.1, 0.7, 0.2907], ["C", 0.25, 0.25, 0.2543], ["C", 0.35, 0.95, 0.2543], ["C", 0.45, 0.65, 0.2543], ["C", 0.55, 0.35, 0.2543], ["C", 0.65, 0.05, 0.2543], ["C", 0.75, 0.75, 0.2543], ["C", 0.85, 0.45, 0.2543], ["C", 0.95, 0.15, 0.2543], ["C", 0.05, 0.85, 0.2543], ["C", 0.15, 0.55, 0.2543], ["Si", 0.1, 0.2, 0.218], ["Si", 0.2, 0.9, 0.218], ["Si", 0.3, 0.6, 0.218], ["Si", 0.4, 0.3, 0.218], ["Si", 0.5, 1.0, 0.218], ["Si", 0.6, 0.7, 0.218], ["Si", 0.7, 0.4, 0.218], ["Si", 0.8, 0.1, 0.218], ["Si", 0.9, 0.8, 0.218], ["Si", 1.0, 0.5, 0.218], ["C", 0.15, 0.05, 0.1817], ["C", 0.45, 0.15, 0.1817], ["C", 0.35, 0.45, 0.1817], ["C", 0.65, 0.55, 0.1817], ["C", 0.55, 0.85, 0.1817], ["C", 0.85, 0.95, 0.1817], ["C", 0.75, 0.25, 0.1817], ["C", 0.05, 0.35, 0.1817], ["C", 0.95, 0.65, 0.1817], ["C", 0.25, 0.75, 0.1817], ["Si", 0.0, 0.0, 0.1453], ["Si", 0.3, 0.1, 0.1453], ["Si", 0.2, 0.4, 0.1453], ["Si", 0.5, 0.5, 0.1453], ["Si", 0.4, 0.8, 0.1453], ["Si", 0.7, 0.9, 0.1453], ["Si", 0.6, 0.2, 0.1453], ["Si", 0.9, 0.3, 0.1453], ["Si", 0.8, 0.6, 0.1453], ["Si", 0.1, 0.7, 0.1453], ["C", 0.25, 0.25, 0.109], ["C", 0.35, 0.95, 0.109], ["C", 0.45, 0.65, 0.109], ["C", 0.55, 0.35, 0.109], ["C", 0.65, 0.05, 0.109], ["C", 0.75, 0.75, 0.109], ["C", 0.85, 0.45, 0.109], ["C", 0.95, 0.15, 0.109], ["C", 0.05, 0.85, 0.109], ["C", 0.15, 0.55, 0.109], ["Si", 0.0995, 0.2038, 0.0742], ["Si", 0.1982, 0.8987, 0.0717], ["Si", 0.3003, 0.6001, 0.069], ["Si", 0.4026, 0.3006, 0.0729], ["Si", 0.4993, 0.9945, 0.0729], ["Si", 0.5964, 0.6968, 0.0704], ["Si", 0.6995, 0.4012, 0.0729], ["Si", 0.8004, 0.0996, 0.0743], ["Si", 0.9001, 0.8006, 0.073], ["Si", 0.0021, 0.5035, 0.0721], ["C", 0.1487, 0.0559, 0.0393], ["C", 0.4524, 0.1455, 0.039], ["C", 0.3589, 0.4464, 0.0337], ["C", 0.6489, 0.5457, 0.034], ["C", 0.5428, 0.847, 0.0327], ["C", 0.8484, 0.9522, 0.0375], ["C", 0.7527, 0.2488, 0.039], ["C", 0.0527, 0.352, 0.0373], ["C", 0.9498, 0.6542, 0.0361], ["C", 0.2421, 0.7509, 0.0308], ["Si", 0.9964, 0.0206, 0.0041], ["Si", 0.299, 0.1041, 0.0046], ["Si", 0.2085, 0.3849, 0.0003], ["Si", 0.5141, 0.4716, 0.9938], ["Si", 0.3823, 0.8157, 0.9926], ["Si", 0.7022, 0.894, 0.0019], ["Si", 0.6061, 0.1872, 0.006], ["Si", 0.8999, 0.3055, 0.0037], ["Si", 0.8027, 0.602, 0.0008], ["Si", 0.0775, 0.7209, 0.9931], ["O", 0.1639, 0.2365, 0.6452], ["Al", 0.0118, 0.667, 0.5237], ["O", 0.6753, 0.5609, 0.6132], ["Al", 0.6911, 0.0666, 0.9106], ["O", 0.9431, 0.0517, 0.6527], ["O", 0.1717, 0.78, 0.6165], ["O", 0.8163, 0.5572, 0.6991], ["O", 0.1682, 0.0527, 0.5689], ["O", 0.3889, 0.1369, 0.6256], ["O", 0.1821, 0.8857, 0.8756], ["O", 0.4367, 0.881, 0.5831], ["O", 0.3566, 0.1817, 0.8333], ["O", 0.5757, 0.4232, 0.6904], ["O", 0.049, 0.8915, 0.9746], ["Mg", 0.1868, 0.8719, 0.7532], ["O", 0.9453, 0.1617, 0.977], ["O", 0.9875, 0.6994, 0.8594], ["Mg", 0.1808, 0.5773, 0.604], ["O", 0.8907, 0.4416, 0.8837], ["Al", 0.2889, 0.1322, 0.6765], ["O", 0.4521, 0.7414, 0.8552], ["O", 0.8669, 0.0797, 0.5671], ["O", 0.4246, 0.7301, 0.6666], ["O", 0.494, 0.4451, 0.863], ["O", 0.1776, 0.7127, 0.7921], ["Mg", 0.5916, 0.5295, 0.8105], ["Al", 0.0457, 0.2302, 0.7706], ["O", 0.3681, 0.5675, 0.5805], ["O", 0.8259, 0.3088, 0.6398], ["Mg", 0.8028, 0.3613, 0.7591], ["O", 0.8867, 0.9462, 0.4585], ["O", 0.5636, 0.3155, 0.9752], ["Al", 0.1658, 0.7178, 0.8479], ["Mg", 0.6648, 0.5614, 0.5314], ["O", 0.8239, 0.9518, 0.9012], ["O", 0.5217, 0.5373, 0.9444], ["Mg", 0.0646, 0.509, 0.9114], ["O", 0.0683, 0.3625, 0.4594], ["O", 0.6742, 0.5644, 0.4639], ["Al", 0.8183, 0.1322, 0.6213], ["O", 0.6581, 0.9098, 0.8147], ["O", 0.4199, 0.8324, 0.493], ["O", 0.1501, 0.56, 0.5341], ["O", 0.6426, 0.2451, 0.483], ["Mg", 0.982, 0.6477, 0.6743], ["O", 0.7488, 0.7497, 0.9762], ["Mg", 0.8067, 0.9984, 0.7843], ["Al", 0.0068, 0.3243, 0.6632], ["Al", 0.5077, 0.8185, 0.7998], ["O", 0.9725, 0.2948, 0.72], ["O", 0.862, 0.604, 0.5467], ["Al", 0.3173, 0.4816, 0.5325], ["O", 0.897, 0.1998, 0.4856], ["O", 0.6692, 0.0334, 0.638], ["O", 0.3802, 0.7419, 0.9446], ["O", 0.8794, 0.1928, 0.797], ["O", 0.1472, 0.049, 0.4599], ["O", 0.0471, 0.8389, 0.5352], ["Al", 0.4193, 0.5929, 0.893], ["Mg", 0.666, 0.8255, 0.8743], ["Mg", 0.3744, 0.8892, 0.8985], ["O", 0.1779, 0.4955, 0.9642], ["Mg", 0.2397, 0.3538, 0.8437], ["Mg", 0.3445, 0.0999, 0.7745], ["O", 0.5633, 0.0772, 0.5506], ["Mg", 0.4954, 0.6861, 0.6083], ["Mg", 0.4818, 0.6131, 0.7136], ["O", 0.3811, 0.2035, 0.7204], ["O", 0.2551, 0.2386, 0.9766], ["O", 0.8778, 0.78, 0.6314], ["O", 0.1288, 0.3794, 0.7895], ["O", 0.3739, 0.4858, 0.7475], ["Mg", 0.7749, 0.6835, 0.7507], ["Al", 0.2452, 0.1956, 0.5928], ["O", 0.9571, 0.6514, 0.4609], ["Mg", 0.4747, 0.2386, 0.5217], ["Al", 0.5466, 0.887, 0.5324], ["Mg", 0.989, 0.8427, 0.9078], ["O", 0.6605, 0.9271, 0.4869], ["O", 0.8386, 0.8673, 0.7365], ["Al", 0.2579, 0.7971, 0.6687], ["O", 0.1509, 0.7041, 0.7058], ["O", 0.2386, 0.5656, 0.876], ["Al", 0.4797, 0.3489, 0.7341], ["O", 0.3057, 0.3032, 0.5494], ["O", 0.6451, 0.7533, 0.558], ["Mg", 0.7438, 0.1096, 0.5182], ["O", 0.0505, 0.4879, 0.6422], ["O", 0.4979, 0.4727, 0.5072], ["O", 0.7006, 0.6287, 0.8711], ["O", 0.5765, 0.6817, 0.7668], ["Mg", 0.6789, 0.4415, 0.904], ["O", 0.1375, 0.0728, 0.7793], ["O", 0.3418, 0.9734, 0.9741], ["Mg", 0.9058, 0.2544, 0.8617], ["Mg", 0.0188, 0.924, 0.6079], ["Mg", 0.8114, 0.922, 0.6766], ["Al", 0.7236, 0.4572, 0.6597], ["Mg", 0.0208, 0.0504, 0.5247], ["O", 0.0985, 0.2353, 0.8739], ["Mg", 0.1895, 0.5486, 0.7569], ["O", 0.8086, 0.5331, 0.7945], ["O", 0.3803, 0.91, 0.7746], ["O", 0.7009, 0.2305, 0.8868], ["Mg", 0.5387, 0.253, 0.8416], ["Mg", 0.2451, 0.8609, 0.5601], ["O", 0.2428, 0.9654, 0.6895], ["Al", 0.5183, 0.0293, 0.607], ["O", 0.0124, 0.6727, 0.9463], ["O", 0.6637, 0.0505, 0.9757], ["O", 0.5463, 0.9756, 0.9002], ["O", 0.5994, 0.3279, 0.7795], ["Al", 0.8588, 0.5813, 0.8483], ["O", 0.2188, 0.7408, 0.4589], ["O", 0.3225, 0.4522, 0.461], ["Al", 0.7848, 0.691, 0.5921], ["O", 0.8451, 0.4479, 0.9765], ["O", 0.4225, 0.1465, 0.4612], ["Mg", 0.1808, 0.0761, 0.8477]]}, "definitions": "The barrier for holes is the channel's valence edge less the insulator's, and that for electrons is the insulator's conduction edge less the channel's. By our own rule, the glass's valence edge passes over one filled level for every 20 anions, which in oxides usually puts it 0.2 to 0.7 eV under the highest, and with nitrogen can put it further. Its conduction edge passes over up to as many empty levels that are spread over fewer than ten atoms.", "run_times": ["r²SCAN and HSE06 on the channel's crystal in our DFT code (8 atoms): 9 s on 16 vCPUs (AMD EPYC).", "melt, quench and vibrations of the glass with PET-MAD, 6 runs (132 atoms): 1,480 to 3,333 s each on 4 vCPUs (AMD EPYC, Intel Xeon).", "r²SCAN relaxation of the glass in our DFT code, 6 runs (132 atoms): 103 to 296 s each on 16 vCPUs (AMD EPYC).", "levels of the glass in our DFT code, once with HSE06 and twice with dielectric-dependent PBE0, 6 runs (132 atoms): 271 to 443 s each on 16 vCPUs (AMD EPYC).", "melt and quench of the insulator on the channel with PET-MAD, 10 runs (249 atoms): 792 to 1,650 s each on 16 vCPUs (AMD EPYC, Intel Xeon).", "r²SCAN relaxation of the stack in our DFT code, 10 runs (249 atoms): 67 to 174 s each on 16 vCPUs (AMD EPYC, Intel Xeon)."]}